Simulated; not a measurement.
{"formula": "SrPt", "space_group": "P6_3/mmc", "property": "Bader charges", "method": {"name": "r²SCAN, with Bader's analysis of the density", "program": "our DFT code", "known_error": "In our tests on over 100 crystals, our DFT code's and VASP's mean charges of an element differed by 0.01 e in the median, and by about 0.3 e at most, in perchlorates, where our DFT code's match a calculation with all the electrons."}, "notes": ["A Bader charge is not an oxidation state: in a salt it's usually smaller, and in an alloy it also counts how the atoms share the space.", "Our own script averages the atoms' charges, and gives any maximum of the density on a bond between two like atoms of a non-metal or metalloid to those atoms.", "Electrons between the atoms, as in an electride, count as an atom's unless the density has a maximum there.", "The values leave out spin–orbit coupling."], "caution": "The crystal's structure or ground state is in some doubt; see the notes after the results.", "structure": {"cell": {"a": 4.847, "c": 5.414}, "sites": [["Sr", "2c", "1/3", "2/3", 0.25], ["Pt", "2a", 0, 0, 0]], "relaxed_in": "r²SCAN", "starting_structure": "a calculated one from the Open Quantum Materials Database"}, "values": {"mean_charges_e": {"Sr": 1.35, "Pt": -1.35}, "mean_basin_volumes_Å3": {"Sr": 20.2, "Pt": 34.9}}, "ground_state": {"method": "r²SCAN", "program": "our DFT code", "energy_above_hull_meV_per_atom": 0, "magnetic_order": "none"}, "notes_on_the_results": {"notes": ["The remaining notes are on the crystal's structure and ground state.", "Only estimates put some other structures of this formula higher, so one may still be lower. They rest partly on a stored DFT result in VASP's r²SCAN+D3, shifted by a fit to the scale of our DFT code's r²SCAN, and partly on a structure that a learned potential relaxed, and DFT didn't."]}, "run_times": {"this_property": ["Our DFT code, r²SCAN single point with Bader charges (4 atoms, 2,548 k-points): 16 s on 4 vCPUs (AMD EPYC)."]}}